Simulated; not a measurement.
{"material": "amorphous Si₀.₆La₀.₄O₁.₈ on monolayer WSe₂", "family": "amorphous insulators on monolayer channels", "design": {"channel": "WSe2", "host": "Si", "guest": "La", "share": 0.4, "nitrogen": 0}, "what": "one cell of amorphous Si₀.₆La₀.₄O₁.₈", "formula": "La16O72Si24", "method": "Quenched from the melt with the learned potential PET-MAD, which also gave the vibrations, and relaxed with its cell in r²SCAN (our DFT code). The gap with vibrations is from one snapshot, so its difference from the gap at rest is noisy. A gap is at Γ. It passes over one filled level for every 20 anions, and up to as many empty ones that are spread over fewer than ten atoms. The optical permittivity is from r²SCAN in VASP.", "check_against_measurements": {"summary": "This method failed its check, against 20 barriers for holes by photoemission on MoS₂ and WS₂ of one or more layers. A change of insulator was 1.31 eV off (root mean square), where 0.5 was allowed and predicting no change gives 1.28. The values were 1.0 eV off, and the worst, one each of TiO₂ and ZnO, 2.5 eV. Three changes of channel on silica were 0.95 eV off, against 0.57. Six conduction edges by internal photoemission were from 0.4 eV too low to 1.4 eV too high. These figures are from before hydrogen was tethered to the anions in the melt. The channel's gap, which the barrier for electrons subtracts, is unchecked, as are the density, the permittivity and the bonds.", "properties": {}}, "caveats": ["By our own rule, a cell is partly crystallised if its cations' strongest Bragg peak is over half a perfect crystal's. Glassy ones have 0.15 to 0.4 of it, and some lie between.", "The hybrid's gaps of these glasses can miss those of real films by about 2 eV either way. Silica's is 9.9 eV against a measured 8.9 (Afanas'ev and Stesmans, 2000)."], "quench_ps": 13.8, "partly_crystallised": false, "density_g_cm3": 4.149, "optical_permittivity_zz": 3.063, "gap_ev": {"r2scan": 4.859, "hse06": 6.135, "dielectric_dependent_pbe0": 7.612, "dielectric_dependent_pbe0_with_vibrations": 7.229}, "cations": {"La": {"anions_around": 7.312, "median_bond_angstrom": 2.551}, "Si": {"anions_around": 4.0, "median_bond_angstrom": 1.63}}, "largest_force_left_ev_angstrom": 0.026, "structure_from_learned_potential": {"lattice_angstrom": [[11.767, 0.0, 0.0], [0.0, 11.767, 0.0], [0.0, 0.0, 11.767]], "sites_fractional": [["O", 0.6044, 0.5621, 0.3808], ["La", 0.769, 0.8745, 0.505], ["La", 0.3928, 0.9162, 0.9529], ["La", 0.7854, 0.08, 0.7759], ["Si", 0.6844, 0.7859, 0.783], ["O", 0.3998, 0.7841, 0.5456], ["O", 0.8073, 0.2025, 0.6106], ["O", 0.3187, 0.3837, 0.6003], ["Si", 0.0173, 0.1067, 0.9329], ["O", 0.1836, 0.7438, 0.6924], ["O", 0.1078, 0.8635, 0.0464], ["Si", 0.3736, 0.4032, 0.7221], ["La", 0.2935, 0.6146, 0.6037], ["O", 0.5044, 0.7559, 0.3447], ["O", 0.5763, 0.918, 0.0857], ["O", 0.2442, 0.9591, 0.6201], ["O", 0.8589, 0.6238, 0.9747], ["O", 0.2662, 0.7498, 0.2005], ["O", 0.7149, 0.7587, 0.3189], ["La", 0.1472, 0.3242, 0.5143], ["Si", 0.274, 0.8854, 0.2295], ["Si", 0.9753, 0.3095, 0.7985], ["La", 0.9804, 0.9315, 0.1736], ["La", 0.1446, 0.9952, 0.4505], ["O", 0.792, 0.089, 0.1961], ["O", 0.1381, 0.5278, 0.5215], ["Si", 0.7836, 0.1424, 0.0663], ["O", 0.9752, 0.71, 0.264], ["O", 0.4673, 0.3979, 0.0882], ["La", 0.7954, 0.6571, 0.1704], ["O", 0.2498, 0.166, 0.3878], ["Si", 0.9071, 0.6705, 0.855], ["O", 0.8327, 0.0921, 0.4163], ["O", 0.2069, 0.5715, 0.0978], ["O", 0.5335, 0.2023, 0.5507], ["O", 0.3219, 0.6404, 0.4006], ["Si", 0.5345, 0.2447, 0.4195], ["O", 0.1805, 0.9137, 0.8383], ["Si", 0.5635, 0.5556, 0.805], ["O", 0.3753, 0.8514, 0.7629], ["Si", 0.6192, 0.6985, 0.4], ["O", 0.7231, 0.2595, 0.0535], ["Si", 0.8719, 0.1492, 0.297], ["Si", 0.3062, 0.6683, 0.0929], ["O", 0.9998, 0.1689, 0.8102], ["O", 0.6347, 0.345, 0.4234], ["O", 0.0121, 0.7582, 0.8754], ["O", 0.8457, 0.2819, 0.3029], ["Si", 0.697, 0.9051, 0.027], ["Si", 0.8934, 0.1206, 0.541], ["O", 0.9771, 0.9758, 0.9053], ["O", 0.4846, 0.4942, 0.7037], ["O", 0.334, 0.8829, 0.3596], ["O", 0.13, 0.1229, 0.0026], ["O", 0.3343, 0.232, 0.1775], ["Si", 0.4878, 0.1868, 0.8485], ["O", 0.9534, 0.4267, 0.1658], ["O", 0.9114, 0.7119, 0.4873], ["O", 0.9916, 0.4321, 0.393], ["O", 0.8369, 0.3114, 0.804], ["O", 0.0228, 0.1562, 0.5167], ["O", 0.1581, 0.9494, 0.2552], ["O", 0.6496, 0.7228, 0.5286], ["O", 0.4195, 0.3134, 0.3778], ["O", 0.3622, 0.9498, 0.1506], ["O", 0.8854, 0.0051, 0.6175], ["O", 0.2579, 0.3474, 0.0088], ["La", 0.1561, 0.5781, 0.3142], ["Si", 0.0748, 0.8723, 0.9167], ["Si", 0.5133, 0.5251, 0.0588], ["O", 0.4443, 0.205, 0.9807], ["O", 0.6219, 0.1976, 0.8123], ["O", 0.7367, 0.0365, 0.9867], ["O", 0.7997, 0.8497, 0.0979], ["O", 0.5579, 0.1526, 0.3227], ["O", 0.9554, 0.9019, 0.3784], ["La", 0.4712, 0.9672, 0.6188], ["Si", 0.9921, 0.7684, 0.3913], ["Si", 0.697, 0.4668, 0.4147], ["Si", 0.3845, 0.7613, 0.4131], ["O", 0.0192, 0.3644, 0.9205], ["O", 0.2849, 0.4832, 0.79], ["O", 0.6761, 0.4791, 0.8105], ["O", 0.9162, 0.1546, 0.0199], ["O", 0.7901, 0.4868, 0.3105], ["O", 0.5891, 0.6871, 0.7709], ["O", 0.3128, 0.7359, 0.9762], ["O", 0.0314, 0.3598, 0.6851], ["O", 0.4263, 0.2917, 0.78], ["O", 0.6729, 0.8346, 0.9116], ["La", 0.7931, 0.4213, 0.9674], ["La", 0.149, 0.5219, 0.912], ["La", 0.5391, 0.9713, 0.2797], ["Si", 0.3763, 0.2987, 0.0594], ["O", 0.4926, 0.5478, 0.9223], ["O", 0.2103, 0.365, 0.3028], ["O", 0.9666, 0.5667, 0.7886], ["O", 0.4313, 0.615, 0.1249], ["O", 0.5917, 0.9531, 0.4665], ["O", 0.1246, 0.7618, 0.4215], ["La", 0.1067, 0.2773, 0.1235], ["La", 0.9491, 0.5454, 0.5871], ["O", 0.0001, 0.1272, 0.2554], ["O", 0.6719, 0.899, 0.7047], ["La", 0.6616, 0.3326, 0.6536], ["Si", 0.3089, 0.2658, 0.3122], ["Si", 0.9037, 0.4062, 0.2924], ["Si", 0.2437, 0.8629, 0.7207], ["O", 0.4496, 0.0609, 0.8128], ["O", 0.6474, 0.5379, 0.084], ["O", 0.7617, 0.4752, 0.5355], ["O", 0.8123, 0.7314, 0.7716]]}, "structure_after_r2scan": {"lattice_angstrom": [[11.84, -0.302, -0.104], [-0.302, 11.66, 0.195], [-0.104, 0.195, 11.748]], "sites_fractional": [["O", 0.6164, 0.559, 0.3689], ["La", 0.7684, 0.8738, 0.505], ["La", 0.4084, 0.8901, 0.9423], ["La", 0.7696, 0.0743, 0.7804], ["Si", 0.6795, 0.8029, 0.7839], ["O", 0.405, 0.7848, 0.5345], ["O", 0.8074, 0.2047, 0.6178], ["O", 0.3217, 0.3785, 0.6097], ["Si", 0.9915, 0.1125, 0.9347], ["O", 0.1894, 0.7174, 0.7095], ["O", 0.115, 0.872, 0.0404], ["Si", 0.3718, 0.4011, 0.7348], ["La", 0.3091, 0.6082, 0.5993], ["O", 0.5071, 0.7456, 0.3361], ["O", 0.573, 0.8377, 0.0798], ["O", 0.2371, 0.9371, 0.6083], ["O", 0.847, 0.6394, 0.9712], ["O", 0.2648, 0.7408, 0.1857], ["O", 0.7155, 0.7706, 0.3198], ["La", 0.1494, 0.3254, 0.5185], ["Si", 0.2785, 0.8797, 0.2128], ["Si", 0.9759, 0.3305, 0.8022], ["La", 0.9921, 0.951, 0.1639], ["La", 0.1393, 0.9993, 0.4402], ["O", 0.8172, 0.0896, 0.2022], ["O", 0.148, 0.5268, 0.5235], ["Si", 0.7667, 0.1386, 0.0793], ["O", 0.9664, 0.7077, 0.2611], ["O", 0.4786, 0.3849, 0.1026], ["La", 0.7847, 0.6682, 0.1698], ["O", 0.2538, 0.1668, 0.4036], ["Si", 0.8968, 0.6853, 0.8507], ["O", 0.8362, 0.0902, 0.4279], ["O", 0.1965, 0.5483, 0.0958], ["O", 0.5352, 0.1873, 0.5491], ["O", 0.3191, 0.6391, 0.3958], ["Si", 0.5377, 0.2373, 0.4177], ["O", 0.1909, 0.9064, 0.8306], ["Si", 0.5627, 0.557, 0.8143], ["O", 0.3783, 0.8412, 0.7524], ["Si", 0.6213, 0.6955, 0.3958], ["O", 0.7407, 0.2683, 0.0725], ["Si", 0.8904, 0.1466, 0.3104], ["Si", 0.2992, 0.647, 0.0896], ["O", 0.9984, 0.1906, 0.8194], ["O", 0.6414, 0.339, 0.4251], ["O", 0.0138, 0.7638, 0.8707], ["O", 0.8646, 0.2791, 0.3112], ["Si", 0.6862, 0.9002, 0.0344], ["Si", 0.8921, 0.1224, 0.555], ["O", 0.9906, 0.9819, 0.8897], ["O", 0.4814, 0.5011, 0.7108], ["O", 0.3472, 0.8783, 0.3397], ["O", 0.0675, 0.1376, 0.0429], ["O", 0.3347, 0.2239, 0.1878], ["Si", 0.4907, 0.1826, 0.8575], ["O", 0.9589, 0.4378, 0.1646], ["O", 0.9016, 0.7151, 0.4843], ["O", 0.9961, 0.4456, 0.3913], ["O", 0.8384, 0.3327, 0.8027], ["O", 0.0231, 0.1581, 0.5344], ["O", 0.1687, 0.9424, 0.2484], ["O", 0.6447, 0.7137, 0.5269], ["O", 0.4279, 0.3117, 0.3798], ["O", 0.3667, 0.9444, 0.1285], ["O", 0.8756, 0.0045, 0.6327], ["O", 0.28, 0.3269, 0.0009], ["La", 0.1463, 0.5839, 0.3137], ["Si", 0.0816, 0.8806, 0.9103], ["Si", 0.5125, 0.5169, 0.0655], ["O", 0.4586, 0.1921, 0.9929], ["O", 0.6238, 0.2014, 0.8205], ["O", 0.6669, 0.0396, 0.0524], ["O", 0.8039, 0.8636, 0.0901], ["O", 0.5541, 0.1482, 0.3194], ["O", 0.9557, 0.9039, 0.3699], ["La", 0.4715, 0.9726, 0.602], ["Si", 0.9839, 0.7688, 0.3848], ["Si", 0.7049, 0.4639, 0.4087], ["Si", 0.3904, 0.7593, 0.4026], ["O", 0.0222, 0.3914, 0.9204], ["O", 0.2812, 0.4793, 0.7927], ["O", 0.6748, 0.4867, 0.8121], ["O", 0.8571, 0.1118, 0.9765], ["O", 0.7941, 0.4812, 0.303], ["O", 0.5871, 0.6971, 0.7986], ["O", 0.297, 0.7076, 0.9644], ["O", 0.0344, 0.3791, 0.6872], ["O", 0.4286, 0.2909, 0.793], ["O", 0.686, 0.8878, 0.895], ["La", 0.7991, 0.431, 0.9691], ["La", 0.148, 0.5744, 0.8772], ["La", 0.5491, 0.9661, 0.2655], ["Si", 0.389, 0.2817, 0.0675], ["O", 0.4901, 0.5345, 0.9279], ["O", 0.2181, 0.3652, 0.306], ["O", 0.9451, 0.582, 0.7819], ["O", 0.4231, 0.5996, 0.1234], ["O", 0.5909, 0.9475, 0.4524], ["O", 0.1147, 0.7566, 0.4206], ["La", 0.1275, 0.325, 0.1096], ["La", 0.9595, 0.551, 0.582], ["O", 0.0186, 0.1218, 0.2864], ["O", 0.6554, 0.9024, 0.6892], ["La", 0.6687, 0.3385, 0.6576], ["Si", 0.3118, 0.2654, 0.3186], ["Si", 0.9095, 0.4102, 0.2895], ["Si", 0.2452, 0.8486, 0.7169], ["O", 0.4515, 0.056, 0.8171], ["O", 0.6456, 0.5423, 0.0881], ["O", 0.7694, 0.4771, 0.5305], ["O", 0.8065, 0.7577, 0.7721]]}, "run_times": ["r²SCAN and HSE06 on the channel in our DFT code, 2 runs (3 to 12 atoms): 24 to 45 s each on 16 vCPUs (AMD EPYC, Intel Xeon).", "melt, quench and vibrations of the glass with PET-MAD, 6 runs (112 atoms): 1,949 to 2,708 s each on 4 vCPUs (AMD EPYC).", "r²SCAN relaxation of the glass in our DFT code, 6 runs (112 atoms): 209 to 543 s each on 16 vCPUs (AMD EPYC).", "levels of the glass in our DFT code, once with HSE06 and twice with dielectric-dependent PBE0, 6 runs (112 atoms): 307 to 638 s each on 16 vCPUs (AMD EPYC).", "melt and quench of the film with PET-MAD, 16 runs (138 atoms): 1,611 to 3,012 s each on 4 vCPUs (AMD EPYC).", "relaxation of the sheet on the film with PET-MAD and D3, 16 runs (174 atoms): 402 to 832 s each on 4 vCPUs (AMD EPYC).", "r²SCAN+rVV10 relaxation of the stack in our DFT code, 16 runs (174 atoms): 75 to 143 s each on 16 vCPUs (AMD EPYC, Intel Xeon)."]}